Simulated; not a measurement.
{"formula": "AgIn(SeO4)2", "space_group": "C2/m", "property": "lattice thermal conductivity", "of": {"temperature_K": 300}, "method": {"name": "the phonons' Boltzmann equation with three-phonon, four-phonon and isotope scattering, and wave-like tunnelling between branches, on forces from r²SCAN", "program": "The DFT code, phono3py 4.13 and FourPhonon 1.3, with our own scripts for the force constants", "known_error": "In our test of r²SCAN near 300 K on 7 crystals with such strongly damped phonons, it was typically a factor of 1.4 from the measured value, and mostly too low."}, "notes": ["The crystal is taken as perfectly ordered, and any mixing of its elements on one kind of site, as in a solid solution, would usually lower the conductivity, and greatly if their masses differ widely.", "The conductivity is a mean over directions, for the perfect lattice as it is at 0 K, whether or not that survives to this temperature.", "The force constants were fitted to the forces in 118 randomly displaced supercells, with Born charges found by perturbation theory with r²SCAN.", "The strongest bonds set the cubic forces' share, which says little of a loosely held atom.", "The carriers' medians are weighted by the heat that each mode carries, and that of the free path needn't be the product of the other two. These medians follow whichever modes still carry the heat, so more scattering can raise them.", "The carriers' speed along a direction is only its part that way, and the figures that name no direction are of the mean.", "Branches are counted from the lowest at each wavevector.", "The phonons' mesh has 630 wavevectors, and a listed mode's share of the heat is that of all its equivalent wavevectors together. The modes nearest Γ also stand for the longer waves that the mesh misses, so their shares, and those of the lowest frequencies, depend on the mesh. The four-phonon rates are sampled at random, so the lifetime and share of a mode that is scattered mostly that way can be far off.", "Tunnelling between branches is in the conductivity, and is left out of the shares of the heat and of the medians.", "An element's sites are numbered in the order in which the structure lists them.", "Wavevectors q are in the reciprocal axes of the conventional cell.", "The remaining notes are on the crystal's structure and ground state.", "r²SCAN puts Cu's and Ag's filled d levels too high, so such a compound's gap is typically 0.8 to 1.5 eV too narrow, and can close."], "caution": "Some of these results are doubtful; see the notes after them.", "structure": {"cell": {"a": 8.428, "b": 5.609, "c": 7.409, "beta": 89.22}, "sites": [["Ag", "2a", 0, 0, 0], ["In", "2c", 0, 0, 0.5], ["Se", "4i", 0.3625, 0, 0.2715], ["O", "4i", 0.2494, 0, 0.4555], ["O", "4i", 0.273, 0, 0.0809], ["O", "8j", 0.021, 0.2602, 0.715]], "relaxed_in": "r²SCAN", "starting_structure": "a calculated one, made by putting other elements into a structure from the Materials Project or the Crystallography Open Database and relaxing it with the learned potential PET-OMat"}, "values": {"conductivity_W_per_m_K": 1.1, "conductivity_by_axis_W_per_m_K": {"a": 0.94, "b": 1.7, "c": 0.79}, "principal_conductivities_W_per_m_K": [0.68, 1.1, 1.7], "isotopically_pure_conductivity_W_per_m_K": 1.1, "conductivity_in_100_nm_grains_W_per_m_K": 1.0, "conductivity_by_axis_within_one_100_nm_grain_W_per_m_K": {"a": 0.85, "b": 1.5, "c": 0.74}, "frequency_below_which_heat_is_carried_in_100_nm_grains_cm-1": {"50%": 57, "90%": 214}, "percent_of_heat_by_the_lowest_three_branches_in_100_nm_grains": 51, "lattice_thermal_diffusivity_mm2_per_s": 0.53, "isochoric_heat_capacity_MJ_per_m3_K": 2.13, "heat_carriers": {"median_free_path_nm": 3.0, "median_speed_km_per_s": 1.7, "median_lifetime_ps": 1.8, "percent_of_heat_capacity_that_carries_half_the_heat": 3.0}, "heat_carriers_along_the_best_direction": {"median_speed_km_per_s": 1.6, "median_lifetime_ps": 1.6, "percent_of_heat_capacity_that_carries_half_the_heat": 2.0}, "heat_carriers_along_the_worst_direction": {"median_speed_km_per_s": 0.91, "median_lifetime_ps": 1.7, "percent_of_heat_capacity_that_carries_half_the_heat": 1.7}, "frequency_below_which_heat_is_carried_cm-1": {"50%": 50, "90%": 203}, "percent_of_heat_by_frequency_cm-1": {"0 to 50": 50, "50 to 100": 22, "100 to 150": 11, "150 to 200": 6, "200 to 250": 3, "250 to 300": 1, "300 to 350": 1, "350 to 400": 2, "over 400": 4}, "percent_of_heat_by_branch": {"1": 19, "2": 21, "3": 16, "4": 10, "5": 4, "6": 2, "7 to 36": 29}, "modes_that_carry_the_most_heat": [{"branch": 3, "at": "q = (1/5, 0, 0)", "equivalent_wavevectors": 2, "frequency_cm-1": 29, "speed_km_per_s": 3.8, "lifetime_ps": 12, "percent_of_heat": 3.6}, {"branch": 1, "at": "q = (0, 1/9, 0)", "equivalent_wavevectors": 2, "frequency_cm-1": 13, "speed_km_per_s": 2.0, "lifetime_ps": 38, "percent_of_heat": 2.5}, {"branch": 2, "at": "q = (0, 1/9, 1/7)", "equivalent_wavevectors": 4, "frequency_cm-1": 20, "speed_km_per_s": 2.1, "lifetime_ps": 18, "percent_of_heat": 2.2}, {"branch": 2, "at": "q = (0, 1/9, 0)", "equivalent_wavevectors": 2, "frequency_cm-1": 17, "speed_km_per_s": 2.6, "lifetime_ps": 17, "percent_of_heat": 1.9}, {"branch": 2, "at": "q = (1/5, 1/9, 0)", "equivalent_wavevectors": 4, "frequency_cm-1": 24, "speed_km_per_s": 2.2, "lifetime_ps": 12, "percent_of_heat": 1.8}, {"branch": 2, "at": "q = (1/5, 0, 0)", "equivalent_wavevectors": 2, "frequency_cm-1": 16, "speed_km_per_s": 1.9, "lifetime_ps": 26, "percent_of_heat": 1.8}, {"branch": 3, "at": "q = (0, 0, 1/7)", "equivalent_wavevectors": 2, "frequency_cm-1": 23, "speed_km_per_s": 3.6, "lifetime_ps": 8.6, "percent_of_heat": 1.7}, {"branch": 3, "at": "q = (0, 1/9, 0)", "equivalent_wavevectors": 2, "frequency_cm-1": 33, "speed_km_per_s": 4.3, "lifetime_ps": 4.8, "percent_of_heat": 1.4}], "heat_capacity_weighted_anharmonic_linewidth_percent_of_frequency": 6.1, "cubic_forces_at_classical_thermal_displacements_percent_of_harmonic": 16, "four_phonon_percent_of_heat_carrying_phonons_scattering": 29, "tunnelling_percent_of_conductivity": 27}, "ground_state": {"method": "r²SCAN", "program": "dft", "energy_above_hull_meV_per_atom": 1, "magnetic_order": "none"}, "notes_on_the_results": {"notes": ["The direction of the lowest principal value lies 32° from the normal to a and b.", "The conductivity would be 38% higher without four-phonon scattering, and 1% lower in the relaxation-time approximation.", "Our own correction for the longest sound waves, which phono3py's mesh samples poorly, gives 8% of the conductivity.", "The grains' walls are taken to scatter every phonon. The conductivity in grains includes 0.31 W/(m K) of tunnelling, which was calculated again with the walls' scattering added to the modes' widths. The values by axis within one grain include tunnelling.", "Tunnelling isn't calculated again for the mean values without four-phonon scattering and with one isotope of each element, but is held at 0.31 W/(m K).", "By the fitted force constants, the lowest optical mode at Γ is 42 cm⁻¹, moving the atoms mostly along b, with 70% of its kinetic energy on Ag and 18% on O (11% on O2); and the lowest mode of the waves that double the cell, at q = (0, 0, 1/2), is 27 cm⁻¹, with 37% of its kinetic energy on Ag, 27% on O (17% on O3), 19% on Se and 16% on In. Under 40 cm⁻¹ the fit can be off by tens of cm⁻¹, and can hide a weak instability. A mode can be low because its atoms are heavy, so these shares needn't show which atom is held most loosely.", "At 300 K its phonons are strongly damped. Heat then also shifts their frequencies, which is left out, and can change the value by a third or more.", "A separate calculation of its harmonic spectrum, by frozen waves, found no imaginary mode at its own wavevectors."]}, "run_times": {"this_property": ["Drawing of randomly displaced supercells: 2 s on 4 vCPUs (AMD EPYC).", "r²SCAN single point, 82 runs: from 6 s (48 atoms, 12 k-points) to 18 s (60 atoms, 12 k-points) on 16 vCPUs (AMD EPYC), summing to 16 min.", "r²SCAN single point, 40 runs: from 14 s (36 atoms, 2×2×2 k-mesh) to 29 s (48 atoms, 2×2×2 k-mesh) on 4 vCPUs (AMD EPYC), summing to 15 min.", "r²SCAN DFPT permittivity and Born charges with their ground state (12 atoms, 96 k-points, further k-points of its own for the field's response): 41 s on 16 vCPUs (AMD EPYC).", "phono3py and FourPhonon, phonon Boltzmann transport with three-phonon scattering and randomly sampled four-phonon processes, after a fit of force constants to given forces (12 atoms, 630 three-phonon q-points): 5.2 min on 16 vCPUs (AMD EPYC).", "Together these used 6.7 vCPU-hours."]}}